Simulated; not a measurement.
{"material": "amorphous TeO₂", "defect": "Si in place of Te", "method": "These results are calculated by density functional theory, in the hybrid HSE06 unless a key names another functional. The film is modelled by 6 periodic cells, with no surface, which were chosen from 8 for a low energy and a wide gap. First the learned potential PET-MAD-S 1.6 quenched them from the melt at about 50 K/ps, with springs to keep hot anions from pairing. r²SCAN then aged each by keeping whichever of over 100 local disturbances lowered it, and r²SCAN+rVV10 relaxed it to zero stress. Plain r²SCAN then relaxed its atoms once more. Each site is a random Te atom of a cell. The film only relaxes about the defect, and isn't melted or annealed with it, so an impurity that was there during growth may be bonded otherwise. Our plane-wave PAW DFT code relaxed each charge at fixed volume and spin, first in r²SCAN (500 eV) from distorted starts and from the neighbouring charges' structures, and then in HSE06 (450 eV) from the best of those, at Γ. Spin–orbit coupling and zero-point motion are left out. Charged cells have Kumagai and Oba's correction, and vertical levels that of Gake et al., both in our own code, with the film's dielectric constants from perturbation theory in r²SCAN, at Γ in one to three of its cells.", "known_error": "In our tests, mostly on vacancies, H and main-group guests in oxides and nitrides, a site's thermodynamic level in HSE06 moved by 0.05 eV in VASP at the same structures (root mean square), by 0.2 in a cell four times as large, and by 0.2 with 60% more starts, which moved a mean of six sites by 0.1. Most hardly moved, and a few by 1 eV or more. Those starts moved HSE06's vertical levels by 0.4 eV, and formation energies in both HSE06 and r²SCAN by 0.2, apart from two sites in Si₃N₄. Where we compared them, HSE06's gaps of such cells lay from about 1.5 eV under measured ones (SiO₂ and AlN) to about 1 over (Nb₂O₅), so whether a level near an edge is in a real film's gap isn't settled.", "check_against_measurements": "In HSE06, eleven vertical levels in amorphous oxides were 0.9 eV from measured absorption, photoemission and detrapping energies (root mean square), which misses our bar of 0.6, though an absorption also has the attraction that these leave out. The error in a change was 1.2 eV, against 2.1 for predicting none. HSE06's thermodynamic levels in two silicate glasses failed against redox potentials in melts: under 80% of pairs were in order, and changes were worse than predicting none. A melt compensates each charge and these cells don't, and the errors follow the defect's charge, by about 1 eV for each unit.", "warnings": [], "definitions": "A level is the Fermi level at which two relaxed charges are equal in energy, whatever barrier lies between them. A vertical level keeps the atoms of its first charge, and has no attraction between electron and hole. Each method's edges are its own highest filled and lowest empty levels of the same cell with nothing added. They can be tail states, and they and the film's own traps can lie on the miscoordinated atoms that a fast quench leaves. U is the level at which a charge gains an electron less that at which it loses one. It is given only at sites where every carrier is on or beside the defect, and the spin on the Si changes in both steps with no bond between anions made or broken, so its mean needn't be the difference of the mean levels. A carrier counts as spread if under about half of it lies in a sphere of 15 atoms' volume. So small a cell can't hold a shallow, hydrogen-like state. A state with no unpaired electron is spin-restricted. Each method has its own state of each charge, which is the lowest that it found, except that one with a spread carrier has to be 0.7 eV lower to count, and one with a carrier trapped elsewhere 0.5 eV. Charges that weren't tried can be lower, as the film itself can trap further carriers. A bond is any contact within 0.45 Å of the covalent radii's sum that no third atom bridges at over 80°. Formation energies have the Fermi level at the method's own valence edge, and exchange atoms with Si and trigonal Te. They leave out what the glass itself gained, where undoing the defect shows a gain. If the Si held all the change, its formal valence would be the charge plus 4.", "charges_tried": ["+1", "0", "−1", "−2"], "sites": 6, "levels": [{"charges": "+1/0", "above_valence_edge_in_hse06_ev": {"mean": 0.64, "standard_deviation": 0.24, "sites": 6}, "below_conduction_edge_in_hse06_ev": {"mean": 3.28, "standard_deviation": 0.23, "sites": 6}, "above_valence_edge_by_site_in_hse06_ev": [0.69, 0.21, 0.93, 0.67, 0.75, 0.58], "above_valence_edge_in_r2scan_ev": {"mean": 0.25, "standard_deviation": 0.2, "sites": 6}, "notes_on_hse06": ["At all 6 sites a carrier lies mainly on the film's atoms beyond the defect's first neighbours at charge +1, in a trap that the film has anyway or that the defect made."]}, {"charges": "0/−1", "above_valence_edge_in_hse06_ev": {"mean": 2.97, "standard_deviation": 0.1, "sites": 6}, "below_conduction_edge_in_hse06_ev": {"mean": 0.95, "standard_deviation": 0.09, "sites": 6}, "above_valence_edge_by_site_in_hse06_ev": [3.11, 2.9, 2.85, 3.07, 2.92, 2.96], "above_valence_edge_in_r2scan_ev": {"mean": 2.4, "standard_deviation": 0.1, "sites": 6}, "notes_on_hse06": ["At all 6 sites a carrier lies mainly on the film's atoms beyond the defect's first neighbours at charge −1, in a trap that the film has anyway or that the defect made."]}, {"charges": "−1/−2", "above_valence_edge_in_hse06_ev": {"mean": 2.1, "standard_deviation": 0.39, "sites": 6}, "below_conduction_edge_in_hse06_ev": {"mean": 1.82, "standard_deviation": 0.38, "sites": 6}, "above_valence_edge_by_site_in_hse06_ev": [2.19, 1.77, 2.64, 2.41, 1.97, 1.61], "above_valence_edge_in_r2scan_ev": {"mean": 1.65, "standard_deviation": 0.36, "sites": 6}, "notes_on_hse06": ["At 5 of the 6 sites a carrier lies mainly on the film's atoms beyond the defect's first neighbours at charge −1 and −2, in a trap that the film has anyway or that the defect made.", "At 1 of the 6 sites a carrier lies mainly on the film's atoms beyond the defect's first neighbours at charge −1, in a trap that the film has anyway or that the defect made."]}, {"charges": "0/−2", "above_valence_edge_in_hse06_ev": {"mean": 2.53, "standard_deviation": 0.21, "sites": 6}, "below_conduction_edge_in_hse06_ev": {"mean": 1.39, "standard_deviation": 0.19, "sites": 6}, "above_valence_edge_by_site_in_hse06_ev": [2.65, 2.34, 2.74, 2.74, 2.45, 2.28], "above_valence_edge_where_all_carriers_are_on_or_beside_the_defect_in_hse06_ev": {"mean": 2.34, "sites": 1}, "above_valence_edge_in_r2scan_ev": {"mean": 2.02, "standard_deviation": 0.21, "sites": 6}, "notes_on_hse06": ["At 5 of the 6 sites a carrier lies mainly on the film's atoms beyond the defect's first neighbours at charge −2, in a trap that the film has anyway or that the defect made."]}], "states_in_hse06": [{"charge": "+1", "sites_by_where_its_carriers_lie": {"some trapped elsewhere in the film": 6}, "sites_where_it_is_the_lowest_of_the_charges_tried_somewhere_in_the_gap": 6, "sites_by_unpaired_electrons": {"1": 6}, "sites_by_element_with_most_spin": {"Te": 6}, "spin_on_the_added_Si_where_the_state_has_unpaired_electrons": {"mean": 0.0, "standard_deviation": 0.0, "sites": 6}, "bonds_of_the_added_Si": {"O": {"mean_number": 4.3, "mean_length_angstrom": 1.67}}, "formation_energy_in_r2scan_ev": {"mean": -5.52, "standard_deviation": 0.51, "sites": 6}}, {"charge": "0", "sites_where_it_is_the_lowest_of_the_charges_tried_somewhere_in_the_gap": 6, "sites_by_unpaired_electrons": {"0": 6}, "bonds_of_the_added_Si": {"O": {"mean_number": 4.3, "mean_length_angstrom": 1.67}}, "formation_energy_in_r2scan_ev": {"mean": -5.28, "standard_deviation": 0.42, "sites": 6}}, {"charge": "−1", "sites_by_where_its_carriers_lie": {"some trapped elsewhere in the film": 6}, "sites_where_it_is_the_lowest_of_the_charges_tried_somewhere_in_the_gap": 0, "sites_by_unpaired_electrons": {"1": 6}, "sites_by_element_with_most_spin": {"Te": 6}, "spin_on_the_added_Si_where_the_state_has_unpaired_electrons": {"mean": 0.0, "standard_deviation": 0.0, "sites": 6}, "bonds_of_the_added_Si": {"O": {"mean_number": 4.3, "mean_length_angstrom": 1.67}}, "formation_energy_in_r2scan_ev": {"mean": -2.88, "standard_deviation": 0.4, "sites": 6}}, {"charge": "−2", "sites_by_where_its_carriers_lie": {"some trapped elsewhere in the film": 5, "on or beside the defect": 1}, "sites_where_it_is_the_lowest_of_the_charges_tried_somewhere_in_the_gap": 6, "sites_by_unpaired_electrons": {"0": 6}, "the_guests_spin_and_bonds_are_of": "the 1 of these sites with no carrier elsewhere", "bonds_of_the_added_Si": {"O": {"mean_number": 4.0, "mean_length_angstrom": 1.63}}, "formation_energy_in_r2scan_ev": {"mean": -1.23, "standard_deviation": 0.58, "sites": 6}}], "film": {"cells": 6, "atoms_in_a_cell": {"O": 68, "Te": 34}, "atoms_of_all_its_cells_by_number_of_bonds_in_r2scan": {"O": {"1": 22, "2": 363, "3": 23}, "Te": {"3": 36, "4": 129, "5": 39}}, "density_in_r2scan_rvv10_g_per_cm3": 5.56, "static_dielectric_constant_in_r2scan": 26.13, "electronic_dielectric_constant_in_r2scan": 4.64, "gap_in_hse06_ev": 3.92, "gap_in_r2scan_ev": 3.1, "cells_found_to_trap_one_hole_stably_with_nothing_added_in_hse06": "6 of 6", "level_of_that_hole_above_valence_edge_in_hse06_ev": {"mean": 0.71, "standard_deviation": 0.07, "sites": 6}, "cells_found_to_trap_one_electron_stably_with_nothing_added_in_hse06": "6 of 6", "level_of_that_electron_above_valence_edge_in_hse06_ev": {"mean": 3.03, "standard_deviation": 0.13, "sites": 6}}, "run_times": ["a batch of r²SCAN relaxations in our DFT code, 206 runs (102 atoms): 14 to 1,313 s each on 16 vCPUs (AMD EPYC, Intel Xeon).", "a batch of HSE06 relaxations in our DFT code, 45 runs (102 atoms): 51 to 1,021 s each on 16 vCPUs (AMD EPYC)."]}